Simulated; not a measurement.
{"formula": "Tl2SeO4", "space_group": "Pnma", "property": "the elastic constants, and the bulk, shear and Young's moduli", "method": {"name": "small strains, starting from the crystal as relaxed in vdW-DF3-opt2", "program": "VASP 6.6.1", "run_in": "vdW-DF3-opt2", "as_run": ["VASP strained the relaxed crystal, in vdW-DF3-opt2."], "in_general": "The cell is strained slightly along each independent direction, its atoms are relaxed, and the elastic constants are read from the stresses, in the ground state's own method and magnetic order. The moduli are Hill's means for a dense polycrystal at 0 K. They say how a perfect crystal gives at first, and nothing of when it yields or breaks. Our DFT code, VASP or ABINIT gives the forces and stresses, and our own scripts fit the constants to them. Outside our DFT code they also relax the atoms, and they correct VASP's stress for its cutoff."}, "notes": ["VASP strained the relaxed crystal, in vdW-DF3-opt2."], "caution": "Some of these results are doubtful; see the notes after them.", "values": {"bulk_modulus_in_GPa": null, "shear_modulus_in_GPa": null, "Young's_modulus_in_GPa": null}, "structure": {"cell": {"a": 7.929, "b": 6.021, "c": 10.926}, "sites": [["Tl", "4c", 0.0058, 0.25, 0.2098], ["Tl", "4c", 0.3332, 0.25, 0.9205], ["Se", "4c", 0.2858, 0.25, 0.5759], ["O", "4c", 0.2106, 0.25, 0.4316], ["O", "4c", 0.4966, 0.25, 0.5765], ["O", "8d", 0.2123, 0.021, 0.6455]], "relaxed_in": "vdW-DF3-opt2", "starting_structure": "a measured one from the Crystallography Open Database"}, "notes_on_the_results": {"notes": ["Stiffness: a strain of about 1% moves atoms by up to 0.16 Å, too far for the stresses to be taken as linear in it, so there are no reliable elastic constants. The crystal is very soft along that motion, or unstable. Atoms of the site O2 move furthest, one of them roughly along c, under the strain ε₂ = −1%, ε₅ = +1.5% (x along a and y in the plane of a and b).", "A linear fit to the stresses all the same gives, in GPa, C₁₁ = 48.6, C₁₂ = 24.3, C₁₃ = 17.9, C₂₂ = 32.2, C₂₃ = 28.4, C₃₃ = 36.1, C₄₄ = 4.4, C₅₅ = 11.6, C₆₆ = 10.4 (atoms relaxed under strains of about 1%, x along a and y in the plane of a and b). Hill's mean of those gives a bulk modulus of 28.6 GPa and a shear modulus of 6.9 GPa. These numbers may be far off, and don't count as results."]}, "run_times": {"this_calculation": ["The learned potential PET-OMat, finite-difference Hessian to precondition DFT's relaxation, 6 runs (28 atoms): 17 to 18 s each on 4 vCPUs (AMD EPYC), summing to 1.8 min.", "VASP, vdW-DF3-opt2 relaxation in a fixed cell for the elastic constants, 6 runs (28 atoms, 36 k-points): from 9.5 min (3 steps) to 31 min (14 steps) on 32 vCPUs (AMD EPYC), summing to 1.8 h.", "Together these used 57 vCPU-hours."]}}